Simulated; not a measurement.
{"formula": "C20H12ClNO4S", "space_group": "P-1", "property": "relaxed structure and formation energy", "method": {"name": "r²SCAN+rVV10", "program": "dft", "known_error": "On molecular and organic crystals with hydrogen in our tests, none with a Hubbard U, it put 14 formation energies 0.1 eV per atom below their measured enthalpies, and made volumes 5% too small, on average. Its competing phases and elements may have used any of our builds. Put on one zero, their energies agreed within 0.13 meV per atom in nine of ten, but about one magnetic run in fifty ended in another state."}, "notes": ["The hull is built from a list of measured and predicted phases of these elements, in the same method. Most of those were relaxed by a learned potential and then loosely by DFT, which in a few left the potential's cell as it was.", "The formation energy leaves out zero-point energy, which matters with so much hydrogen.", "The cohesive energy is relative to free atoms, and not to free molecules.", "An organic compound can lie far above the hull and still keep, since its bonds change only over high barriers.", "The groups are judged by their atoms' distances, and leave out bonds to metals.", "A label such as C1 counts that element's sites, in the structure's order.", "The formation energy is relative to graphite, H₂ molecules, O₂ molecules, N₂ molecules, orthorhombic S₈ and Cl₂ molecules.", "Our list of phases has no other structure of this formula, so none was compared.", "In a crystal of molecules, the gap in r²SCAN+rVV10 was typically 35 to 45% narrower than by G₀W₀ in our tests."], "values": {"formation_energy_eV_per_atom": -0.166, "energy_above_hull_meV_per_atom": 271, "cohesive_energy_eV_per_atom": 5.37, "band_gap_eV": 2.48, "gap_is_direct": false, "least_direct_gap_eV": 2.51, "density_g_per_cm3": 1.64, "volume_Å3_per_atom": 10.34, "magnetic_order": "none", "covalent_groups_of_non_metals_per_formula_unit": {"C20H12ClNO4S": 1}, "dimensions_of_bonding": 0, "is_polar": false, "nearest_neighbours_Å": {"C–H": 1.08, "C–O": 1.22, "C–C": 1.35, "C–N": 1.38, "C–Cl": 1.74, "C–S": 1.75}, "neighbours": {"C1 and C9": "1 O at 1.24 to 1.37 Å and 2 C at 1.39 to 1.46 Å", "C2, C4, C6, C7, C10, C12, C14, C16 and C18": "1 H at 1.08 to 1.09 Å and 2 C at 1.35 to 1.44 Å (C–C–C 118 to 133°)", "C3": "1 H at 1.08 Å, 1 O at 1.32 Å and 1 C at 1.37 Å (O–C–C 126°)", "C5, C8 and C20": "3 C at 1.37 to 1.50 Å", "C11": "2 C at 1.39 Å (122° apart) and 1 Cl at 1.74 Å", "C13": "2 C at 1.35 and 1.48 Å (117° apart) and 1 S at 1.75 Å", "C15": "1 O at 1.22 Å, 1 N at 1.38 Å and 1 C at 1.48 Å", "C17": "2 H at 1.09 Å (109° apart), 1 N at 1.46 Å and 1 C at 1.50 Å (N–C–C 112°)", "C19": "1 O at 1.22 Å, 1 N at 1.38 Å (O–C–N 125°) and 1 S at 1.77 Å", "H1, H2, H3, H4, H5, H6, H7, H8, H9, H10, H11 and H12": "1 C at 1.08 to 1.09 Å", "O1": "2 C at 1.32 and 1.37 Å (119° apart)", "O2, O3 and O4": "1 C at 1.22 to 1.24 Å", "N": "3 C (2 at 1.38 and 1 at 1.46 Å)", "S": "2 C at 1.75 and 1.77 Å (91° apart)", "Cl": "1 C at 1.74 Å"}, "lowest_mixture_of_other_formulas": [{"formula": "C", "share_of_atoms": 0.513}, {"formula": "H2O", "space_group": "R-3", "share_of_atoms": 0.308, "formation_energy_eV_per_atom": -1.067, "structure_is_from": "the Materials Project"}, {"formula": "NH4Cl", "space_group": "P-43m", "share_of_atoms": 0.154, "formation_energy_eV_per_atom": -0.706, "structure_is_from": "the Materials Project"}, {"formula": "S", "share_of_atoms": 0.026}], "energy_above_that_mixture_meV_per_atom": 271}, "structure": {"cell": {"a": 8.534, "b": 10.161, "c": 10.316, "alpha": 112.88, "beta": 99.39, "gamma": 93.08}, "sites": [["C", "2i", 0.0096, 0.2602, 0.461], ["C", "2i", 0.0198, 0.8431, 0.8328], ["C", "2i", 0.0497, 0.7543, 0.3325], ["C", "2i", 0.0774, 0.2864, 0.2569], ["C", "2i", 0.0878, 0.8695, 0.6255], ["C", "2i", 0.0931, 0.3393, 0.4046], ["C", "2i", 0.101, 0.9206, 0.7748], ["C", "2i", 0.1501, 0.8811, 0.4048], ["C", "2i", 0.1738, 0.9484, 0.5609], ["C", "2i", 0.2216, 0.9395, 0.3183], ["C", "2i", 0.2787, 0.4864, 0.016], ["C", "2i", 0.3156, 0.3581, 0.9197], ["C", "2i", 0.3319, 0.0536, 0.35], ["C", "2i", 0.3353, 0.5346, 0.1629], ["C", "2i", 0.3791, 0.0778, 0.2279], ["C", "2i", 0.4099, 0.2758, 0.9729], ["C", "2i", 0.4275, 0.7659, 0.823], ["C", "2i", 0.4306, 0.4518, 0.2137], ["C", "2i", 0.4478, 0.7407, 0.5767], ["C", "2i", 0.4681, 0.3217, 0.1196], ["H", "2i", 0.0331, 0.8821, 0.9483], ["H", "2i", 0.0243, 0.6987, 0.2164], ["H", "2i", 0.1415, 0.3466, 0.2109], ["H", "2i", 0.1679, 0.4393, 0.4754], ["H", "2i", 0.1777, 1.0205, 0.8427], ["H", "2i", 0.1811, 0.8795, 0.2029], ["H", "2i", 0.2743, 0.3227, 0.8051], ["H", "2i", 0.3069, 0.6357, 0.2366], ["H", "2i", 0.3121, 0.7031, 0.7624], ["H", "2i", 0.439, 0.1754, 0.8979], ["H", "2i", 0.4073, 0.8627, 0.91], ["H", "2i", 0.4746, 0.4888, 0.3284], ["O", "2i", 0.0275, 0.316, 0.6075], ["O", "2i", 0.2586, 0.0647, 0.6343], ["O", "2i", 0.3211, 0.0095, 0.101], ["O", "2i", 0.3417, 0.6398, 0.5155], ["N", "2i", 0.502, 0.1902, 0.2764], ["S", "2i", 0.4421, 0.1817, 0.5132], ["Cl", "2i", 0.1603, 0.5907, 0.951]], "relaxed_in": "r²SCAN+rVV10", "before_relaxation": {"source": "a measured one from the Crystallography Open Database", "space_group": "P-1", "cell": {"a": 8.782, "b": 10.264, "c": 10.407, "alpha": 112.03, "beta": 98.3, "gamma": 94.01}, "sites": [["C", "2i", 0.0073, 0.2606, 0.4563], ["C", "2i", 0.0164, 0.8367, 0.8308], ["C", "2i", 0.0559, 0.7562, 0.3404], ["C", "2i", 0.0779, 0.289, 0.2562], ["C", "2i", 0.0875, 0.865, 0.6272], ["C", "2i", 0.0914, 0.3391, 0.3997], ["C", "2i", 0.0982, 0.9133, 0.7732], ["C", "2i", 0.1524, 0.8797, 0.409], ["C", "2i", 0.175, 0.9443, 0.5632], ["C", "2i", 0.2256, 0.9387, 0.3229], ["C", "2i", 0.2815, 0.482, 0.0172], ["C", "2i", 0.308, 0.353, 0.9261], ["C", "2i", 0.3319, 0.051, 0.3516], ["C", "2i", 0.3452, 0.5339, 0.1588], ["C", "2i", 0.3803, 0.0753, 0.2297], ["C", "2i", 0.3995, 0.2721, 0.9786], ["C", "2i", 0.434, 0.765, 0.8232], ["C", "2i", 0.437, 0.4531, 0.2089], ["C", "2i", 0.4577, 0.7417, 0.5795], ["C", "2i", 0.4645, 0.3215, 0.12], ["H", "2i", 0.0242, 0.8691, 0.9281], ["H", "2i", 0.0433, 0.7174, 0.2426], ["H", "2i", 0.1328, 0.34, 0.2163], ["H", "2i", 0.1549, 0.4232, 0.4577], ["H", "2i", 0.1609, 0.9977, 0.8318], ["H", "2i", 0.1914, 0.8875, 0.2267], ["H", "2i", 0.2655, 0.3198, 0.8306], ["H", "2i", 0.3267, 0.622, 0.2196], ["H", "2i", 0.3337, 0.7089, 0.7758], ["H", "2i", 0.4171, 0.1837, 0.9176], ["H", "2i", 0.4172, 0.8481, 0.9012], ["H", "2i", 0.481, 0.4878, 0.3042], ["O", "2i", 0.0229, 0.3155, 0.6013], ["O", "2i", 0.2585, 0.0555, 0.6339], ["O", "2i", 0.3282, 0.0059, 0.1062], ["O", "2i", 0.3579, 0.6407, 0.5215], ["N", "2i", 0.4961, 0.1898, 0.2762], ["S", "2i", 0.4356, 0.1796, 0.5106], ["Cl", "2i", 0.1674, 0.5841, 0.9524]]}}, "measured": ["Measured at an unlisted temperature: a = 8.782 Å, b = 10.264 Å, c = 10.407 Å, α = 112.03°, β = 98.30° and γ = 94.01° (Acta Crystallographica E, 2005; COD 2205437). The relaxed volume is 5.4% smaller. In the measured cell, the relaxed fractional coordinates put every atom but H within 0.15 Å of its measured place, and every H within 0.30 Å. A measured place of H is often rough, above all where it was found with X-rays, which hardly see H and put it too near the atom that it is bonded to."], "notes_on_the_results": {"notes": ["DFT reaches this structure both by itself and after a learned potential has taken the relaxation's first steps. No distortion of lower symmetry was looked for, except any that an order of spins or orbitals brings, so the crystal may be unstable against one.", "Its volume ends 5% smaller than in the measured structure from which it began. The calculation leaves out thermal and zero-point expansion.", "The strongest bonds, judged by their lengths, form separate C₂₀H₁₂O₄NSCl groups, and the shortest contact between those is H–O at 2.22 Å. Between atoms other than H it is C–O at 3.20 Å.", "No moments survive from a start with parallel spins.", "The band gap is indirect, from the zone-boundary point k = (0.5, −0.5, 0) to the zone-boundary point k = (0.5, 0, 0). The least direct gap lies at the zone-boundary point k = (0.5, 0, 0). Here k is in the reciprocal axes of the conventional cell."]}, "run_times": {"relaxation_and_ground_state": ["The learned potential PET-MAD, first guess at the structure, which DFT may not use (78 atoms): 76 s on 4 vCPUs (AMD EPYC).", "r²SCAN+rVV10 single point, 2 runs (78 atoms, spin-polarised): 32 s (12 k-points) and 33 s (18 k-points) on 16 vCPUs (Intel Xeon).", "r²SCAN+rVV10 relaxation, 3 runs (78 atoms): from 16 s (60 k-points, 2 steps) to 43 s (12 k-points, 13 steps) on 16 vCPUs, summing to 77 s.", "r²SCAN+rVV10 single point with band energies, 3 runs (78 atoms, 18 k-points): from 19 s (bands at 15 k-points) to 47 s (bands at 70 k-points) on 16 vCPUs, summing to 86 s.", "Together these used 66 vCPU-minutes."]}}